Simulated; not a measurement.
{"formula": "UAt4", "space_group": "C2/m", "property": "electric field gradients and quadrupole couplings", "method": {"name": "r²SCAN+rVV10", "program": "dft", "known_error": "In our tests on 74 crystals, none a known magnet or with a U, 83 quadrupole couplings lay typically 10% from the measured ones, but small ones can be far off, and in four salts with nearly degenerate d orbitals Fe's Mössbauer splittings were mostly 1.6 to 3 times too large."}, "notes": ["The gradients are for atoms at rest. Vzz is the tensor's principal value of largest size. A site's number counts its element's sites in the structure's order.", "Spin–orbit coupling is left out, which can move the gradients at and beside U and At. In our tests it moved some heavy elements' by next to nothing, and Bi's in Bi₂Se₃ by over half.", "We haven't compared a gradient at At1, At2 and At3 with measurement, so the known error doesn't cover it.", "The gradients are those of the magnetic state, whose order, uneven filling of the orbitals or slight distortion can give a site a gradient or an asymmetry that the structure's symmetry forbids. Where it makes a site's atoms differ, the largest is given.", "The remaining notes are on the crystal's structure and ground state.", "Nearly all the compounds of At from which the hull is built are copies of like elements' compounds, so a missing competing phase is likelier than usual.", "Spin–orbit coupling, left out unless a result names it, is strong in At. In our r²SCAN tests it raised four astatides' formation energies by 0.2 eV per At atom, lowered KAtF₄'s by as much, and narrowed the astatides' gaps by up to 0.9 eV.", "A partly filled 5f shell has several states in r²SCAN, and a calculation can end in one that is up to 0.1 eV per atom above the lowest, with another gap and another ranking of the magnetic orders.", "The ground state's moments on uranium are the spins alone, without the orbital moments that spin–orbit coupling brings. The real moments on uranium, and their order, may be quite different, or they may vanish.", "The ground state's band edges weren't searched for again with spin–orbit coupling, so its gap with that may be too wide. The ground state's two gaps alone don't show whether spin–orbit coupling has inverted the bands.", "With moments on an open 5f shell, the gap in r²SCAN+rVV10 was typically one to two thirds of HSE06's in our tests, both without spin–orbit coupling, which may narrow them.", "With spin–orbit coupling a gap in r²SCAN+rVV10 is usually too narrow, unless the bands are inverted, so it needn't be nearer the real one than the gap without.", "r²SCAN+rVV10 can choose the wrong magnetic order, or give one to a crystal that really has none."], "caution": "Some of these results are doubtful; see the notes after them.", "structure": {"cell": {"a": 12.252, "b": 9.779, "c": 7.802, "beta": 94.74}, "sites": [["U", "4i", 0.196, 0, 0.4385], ["At", "4i", 0.0608, 0, 0.7621], ["At", "4i", 0.3351, 0, 0.1416], ["At", "8j", 0.1322, 0.3079, 0.3333]], "relaxed_in": "r²SCAN+rVV10", "starting_structure": "a guess, made by putting other elements into another crystal's structure, with its cell estimated from like compounds, by learned potentials and a fit to DFT's volumes"}, "values": {"sites": {"U": {"Vzz_1e21_V_per_m2": null}, "At1": {"Vzz_1e21_V_per_m2": -40.1, "asymmetry": 0.44, "Vzz_axis": "along b"}, "At2": {"Vzz_1e21_V_per_m2": 23.8, "asymmetry": 0.22, "Vzz_axis": "towards a neighbouring U"}, "At3": {"Vzz_1e21_V_per_m2": 34.4, "asymmetry": 1.0}}}, "ground_state": {"method": "r²SCAN+rVV10", "program": "dft", "energy_above_hull_meV_per_atom": 0, "magnetic_order": "antiferromagnetic"}, "notes_on_the_results": {"notes": ["In 10²¹ V/m², Vzz comes out as +3.16 (asymmetry 0.99) at U. That isn't given as a value, since the f shell may be partly filled, and this calculation can't be relied on for which of its orbitals are filled.", "By Löwdin's projections, At1's p orbital along the axis of Vzz holds 1.81 electrons, and the two across it 1.66 each on average; At2's p orbital along the axis of Vzz holds 1.61 electrons, and the two across it 1.76 each on average; At3's p orbital along the axis of Vzz holds 1.60 electrons, and the two across it 1.75 each on average. These counts move charge from anions to cations, so they compare only between sites with like neighbours, and to about 0.03 electron. In our tests an imbalance of under 0.2 electron followed the gradient poorly.", "Where the asymmetry is near 1, Vzz's sign and axis say little.", "The remaining notes are on the crystal's structure and ground state.", "In its magnetic order, a distortion strains the crystal by up to 0.2% and shifts atoms by up to 0.04 Å, which is averaged out in the structure that is given."]}, "run_times": {"this_property": ["r²SCAN+rVV10 single point with electric field gradients, with its SCF unconverged (20 atoms, 45 k-points, spin-polarised): 15 min on 16 vCPUs (Intel Xeon).", "r²SCAN+rVV10 single point with electric field gradients (20 atoms, 45 k-points, spin-polarised): 15 min on 16 vCPUs (Intel Xeon).", "r²SCAN+rVV10 single point, with its SCF unconverged (20 atoms, 45 k-points, spin-polarised): 16 min on 16 vCPUs (Intel Xeon).", "r²SCAN+rVV10 single point (20 atoms, 45 k-points, spin-polarised): 27 min on 32 vCPUs (Intel Xeon).", "Together these used 27 vCPU-hours."]}}